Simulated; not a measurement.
{"formula": "Pb3Se2Br2", "space_group": "C2/m", "property": "Bader charges", "method": {"name": "r²SCAN+rVV10, with Bader's analysis of the density", "program": "our DFT code", "known_error": "In our tests on over 100 crystals, our DFT code's and VASP's mean charges of an element differed by 0.01 e in the median, and by about 0.3 e at most, in perchlorates, where our DFT code's match a calculation with all the electrons."}, "notes": ["A Bader charge is not an oxidation state: in a salt it's usually smaller, and in an alloy it also counts how the atoms share the space.", "Our own script averages the atoms' charges, and gives any maximum of the density on a bond between two like atoms of a non-metal or metalloid to those atoms.", "The values leave out spin–orbit coupling.", "The remaining notes are on the crystal's structure and ground state.", "Without spin–orbit coupling, the gap in r²SCAN+rVV10 of a compound of Pb, Bi or Po can be far wider than the real one, as it is in PbTe and Bi₂Te₃.", "With spin–orbit coupling a gap in r²SCAN+rVV10 is usually too narrow, so it needn't be nearer the real one than the gap without."], "values": {"mean_charges_e": {"Pb": 1.03, "Se": -0.92, "Br": -0.63}, "mean_basin_volumes_Å3": {"Pb": 26.2, "Se": 35.2, "Br": 39.6}}, "structure": {"cell": {"a": 14.288, "b": 4.33, "c": 7.548, "beta": 98.07}, "sites": [["Pb", "2a", 0, 0, 0], ["Pb", "4i", 0.2492, 0, 0.7625], ["Se", "4i", 0.3685, 0, 0.1073], ["Br", "4i", 0.1146, 0, 0.3702]], "relaxed_in": "r²SCAN+rVV10", "starting_structure": "a calculated one from the Alexandria database"}, "ground_state": {"method": "r²SCAN+rVV10", "program": "our DFT code", "energy_above_hull_meV_per_atom": 42, "magnetic_order": "none"}, "run_times": {"this_property": ["Our DFT code, r²SCAN+rVV10 single point with Bader charges (7 atoms, 200 k-points): 51 s on 4 vCPUs (Intel Xeon)."]}}